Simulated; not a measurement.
{"formula": "Y2B3C2", "space_group": "Cmmm", "property": "electric field gradients and quadrupole couplings", "method": {"name": "r²SCAN", "program": "dft", "known_error": "In our tests on 74 crystals, 83 quadrupole couplings of various elements lay typically 10% from the measured ones, and within 25% four times in five, though small ones can be far off."}, "notes": ["The gradients are for atoms at rest. Vzz is the tensor's principal value of largest size. A coupling is the size of eQVzz/h, for the isotope's tabulated quadrupole moment Q (Stone, IAEA, INDC(NDS)-0833, 2021). A site's number counts its element's sites in the structure's order."], "caution": "Some of these results are doubtful; see the notes after them.", "values": {"sites": {"Y": {"Vzz_1e21_V_per_m2": 7.45, "asymmetry": 0.33}, "B1": {"Vzz_1e21_V_per_m2": -2.62, "asymmetry": 0.01, "Vzz_axis": "along b (towards a neighbouring C)", "isotope": "11B", "quadrupole_coupling_size_MHz": 2.57, "highest_NQR_line_MHz": 1.28}, "B2": {"Vzz_1e21_V_per_m2": -0.6, "asymmetry": 0.11, "Vzz_axis": "along b (towards a neighbouring C)", "isotope": "11B", "quadrupole_coupling_size_MHz": 0.593, "highest_NQR_line_MHz": 0.297}, "C": {"Vzz_1e21_V_per_m2": -0.83, "asymmetry": 0.94}}}, "structure": {"cell": {"a": 3.394, "b": 13.7, "c": 3.643}, "sites": [["Y", "4i", 0, 0.1361, 0], ["B", "2c", 0.5, 0, 0.5], ["B", "4j", 0, 0.2829, 0.5], ["C", "4j", 0, 0.3953, 0.5]], "relaxed_in": "r²SCAN", "starting_structure": "a measured one from the Crystallography Open Database"}, "ground_state": {"method": "r²SCAN", "program": "dft", "energy_above_hull_meV_per_atom": 3, "magnetic_order": "none"}, "notes_on_the_results": {"notes": ["By Löwdin's projections, B1's p orbital along the axis of Vzz holds 0.92 electrons, and the two across it 0.75 each on average; B2's p orbital along the axis of Vzz holds 0.82 electrons, and the two across it 0.85 each on average. These counts move charge from anions to cations, so they compare only between sites with like neighbours, and to about 0.03 electron. So small an imbalance says little about the gradient.", "At Y and C, a coarser mesh of k-points may change the gradient by up to a quarter, or by 0.04 × 10²¹ V/m² where it is small.", "Where the asymmetry is near 1, Vzz's sign and axis say little."]}, "run_times": {"this_property": ["r²SCAN single point with electric field gradients, 2 runs (7 atoms): 5 s (2,400 k-points) and 8 s (4,608 k-points) on 16 vCPUs (AMD EPYC).", "r²SCAN single point (7 atoms, 1,050 k-points): 9 s on 4 vCPUs (AMD EPYC).", "Together these used 4.1 vCPU-minutes."]}}